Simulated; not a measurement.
{"formula": "LaMg3Rh", "space_group": "P2_1/m", "property": "surface energy and work function", "of": {"face": "(0 1 0)", "termination": "half a plane of Mg, with LaMgRh at 1.51 Å beneath it as cut"}, "method": {"name": "r²SCAN on a slab", "program": "dft", "known_error": "In our r²SCAN tests, work functions were 0.2 eV too low on average and up to 0.7 (37 faces of 16 crystals), and five elements' mean surface energies within 21% of measurement; compounds' are untested."}, "notes": ["The surface stress is rough: in our test on one face of a metal, it went from 0.8 to 1.9 N/m with the mesh and the thickness.", "The cut leaves half of one plane on each side, and a face that ends in a whole plane can have very different values.", "The cut breaks 15.5 Mg–Mg (2.97 to 3.52 Å), 12.9 La–Mg (3.33 to 3.64 Å), 5.2 La–Rh (3.27 Å), 5.2 Mg–Rh (2.74 to 2.84 Å) and 2.6 La–La (3.60 Å) bonds per nm², for the two new faces together.", "The slab is bare and stoichiometric. A learned potential (PET-OMat) chose its cut and starting positions, from which r²SCAN relaxed it. A reconstruction may have been missed, and no other thickness was tried."], "structure": {"cell": {"a": 5.503, "b": 6.034, "c": 7.374, "beta": 107.66}, "sites": [["La", "2e", 0.0893, 0.25, 0.4037], ["Mg", "2e", 0.0336, 0.25, 0.8868], ["Mg", "4f", 0.4801, 0.5036, 0.2028], ["Rh", "2e", 0.6733, 0.25, 0.5218]], "relaxed_in": "r²SCAN", "starting_structure": "a calculated one from the Alexandria database", "slab": {"atoms": 60, "thickness_A": 18.1, "surface_cell": {"a": 7.37, "b": 11.01, "gamma": 107.7}}}, "values": {"surface_energy_J_per_m2": 0.87, "work_function_eV": 3.31, "tensile_surface_stress_averaged_over_directions_N_per_m": 0.8, "outer_atoms_move_out_from_slab_middle_A": {"Mg": {"least": -0.28, "greatest": 0.17}}}, "ground_state": {"method": "r²SCAN", "program": "dft", "energy_above_hull_meV_per_atom": 24, "magnetic_order": "none"}, "notes_on_the_results": {"notes": ["Another cut of this face gives 0.89 J/m², as the mean of its two sides."]}, "run_times": {"this_property": ["The learned potential PET-OMat, first guess at the structure, which DFT may not use (10 atoms): 13 s on 4 vCPUs (Intel Xeon).", "The learned potential PET-OMat, screening and relaxations of candidate slabs, 3 runs (at most 112 atoms): from 41 s (1 face) to 5.2 min (13 faces) on 16 vCPUs, summing to 6.9 min.", "r²SCAN relaxation in a fixed cell (20 atoms, 42 k-points, cell with vacuum, 5 steps): 2.8 min on 4 vCPUs (AMD EPYC 7R43).", "r²SCAN relaxation in a fixed cell, 3 runs (cell with vacuum): from 55 s (30 atoms, 35 k-points, 6 steps) to 4.1 min (60 atoms, 20 k-points, 7 steps) on 16 vCPUs, summing to 6.2 min.", "r²SCAN single point, 7 runs: from 17 s (20 atoms, 90 k-points, cell with vacuum) to 2.3 min (30 atoms, 80 k-points, cell with vacuum) on 16 vCPUs, summing to 5.8 min.", "r²SCAN single point (10 atoms, 900 k-points): 1.8 min on 4 vCPUs (Intel Xeon Platinum 8124M).", "Together these used 5.3 vCPU-hours.", "These runs were for 4 cuts of its faces together."]}}